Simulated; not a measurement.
{"formula": "Sr2Rh4Sb3", "space_group": "Cmce", "property": "optical response and colour of a metal", "method": {"name": "r²SCAN", "program": "dft", "known_error": "In our tests on 21 metals, its reflectance near 633 nm missed the measured one by 4 percentage points in the median, but by 19 to 28 in copper, TiN and AuAl₂, and in an earlier test by 38 in VN."}, "notes": ["The spectrum is that of independent particles, without local fields or spin–orbit coupling. The free electrons' damping isn't calculated, but taken as 0.1 eV. The transitions between bands are smeared by 0.1 eV, and their lifetimes, which would smooth peaks and dips, are left out.", "A reflectance is a flat surface's at normal incidence, and the colour is that of its mirror reflection in daylight. They and ε are means over polarisations. The film is free-standing and has that mean ε, and the sunlight is AM1.5G. The sphere is far smaller than the wavelength, and a value for a range is a mean over photon energy.", "The lowest plasmon is taken as the first energy at which ε₁ rises through zero with an ε₂ under 2, or under 5 if that zero is sharp. The strongest peak of energy loss can lie far higher. Over 8 eV ε₁ often grazes zero, so the plasmon can be many eV wide, and another zero could have counted. Its energy hasn't been tested against measurement."], "values": {"unscreened_plasma_energy_of_free_electrons_eV": 3.0, "least_unscreened_plasma_energy_over_polarisations_eV": 2.49, "polarisation_of_plasmon_and_onset": "along b", "lowest_plasmon_eV": 14.15, "interband_onset_eV": null, "reflectance_percent": {"450 nm": 40, "550 nm": 50, "633 nm": 50, "650 nm": 50}, "permittivity_at_633_nm": {"ε1": -0.74, "ε2": 15}, "interband_ε2": {"0.5 eV": 72, "0.75 eV": 46, "1 eV": 35, "1.25 eV": 23, "1.5 eV": 18, "2 eV": 15, "3 eV": 8.5, "5 eV": 7.6}, "plasmonic_quality_−ε1/ε2_at_633_nm": 0.05, "colour_CIELAB": {"L*": 76, "a*": -3, "b*": 10, "C*": 10}, "sunlight_absorbed_by_an_opaque_piece_percent": 44, "daylight_through_a_10_nm_film_percent": 33, "width_of_hyperbolic_range_eV": 0.0, "absorption_of_a_small_sphere_in_water_um2_per_um3": {"400 to 700 nm": 23, "700 to 1350 nm": 7.0}, "mean_interband_ε2_from_800_to_2500_nm": 36}, "structure": {"cell": {"a": 6.21, "b": 15.984, "c": 7.503}, "sites": [["Sr", "8f", 0, 0.1004, 0.4166], ["Rh", "8e", 0.25, 0.4266, 0.25], ["Rh", "8f", 0, 0.1764, 0.0137], ["Sb", "4a", 0, 0, 0], ["Sb", "8e", 0.25, 0.2631, 0.25]], "relaxed_in": "r²SCAN", "starting_structure": "a calculated one from the Alexandria database"}, "ground_state": {"method": "r²SCAN", "program": "dft", "energy_above_hull_meV_per_atom": 71, "magnetic_order": "none"}, "notes_on_the_results": {"notes": ["The free electrons' plasma energy is 3.00 eV (2.5 along a, 3.4 along b and 3.0 along c). The plasmon is given for light polarised along b, where the crystal conducts best. That polarisation's ε₁ first rises through zero at 2.69 eV, but with an ε₂ of 8.9 that is too damped to count as a plasmon. The lowest zero that is sharp, or has little loss, is the plasmon at 14.15 eV.", "Up to 8 eV, the mean ε₂ of the transitions between bands has a local peak of 8.4 at 5.4 eV. For light polarised along b, the ε₂ of the transitions between bands is already over 1 at 0.3 eV, the lowest energy that is looked at, so no onset is given. A clear window, in which it stays under 1 just above the plasmon, is looked for only where the plasmon lies under 5 eV.", "At 633 nm, depending on the polarisation, it reflects 47% along a, 51% along b and 51% along c, a contrast of 4 points.", "The absorption of a small sphere of it in water has no strong, clear peak between 0.5 and 5 eV, but rises to 46 μm² per μm³ by 5 eV. The sphere's plasmon needs ε₁ near −3.5 and a small ε₂.", "From 6.15 eV to 7.69 eV, ε₁ is negative for one polarisation and positive for another, and that is the widest of several such stretches. But to count as hyperbolic it has to be larger in size than ε₂ in both, and no such range is 0.05 eV wide. Within that stretch it comes nearest at 7.26 eV, where ε is −0.72 + 5.5i along a, 0.74 + 5.8i along b and −0.56 + 5.3i along c."]}, "run_times": {"this_property": ["r²SCAN single point with independent-particle optics (18 atoms, 160 k-points, 80-point k-mesh for the optics, 301 bands, k·p interpolation between the k-points): 1.8 min on 16 vCPUs (Intel Xeon)."]}}